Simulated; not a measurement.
{"formula": "Cs2PdI2Cl2", "space_group": "Pmm2", "property": "Bader charges", "method": {"name": "r²SCAN+rVV10, with Bader's analysis of the density", "program": "our DFT code", "known_error": "In our tests on over 100 crystals, our DFT code's and VASP's mean charges of an element differed by 0.01 e in the median, and by about 0.3 e at most, in perchlorates, where our DFT code's match a calculation with all the electrons."}, "notes": ["A Bader charge is not an oxidation state: in a salt it's usually smaller, and in an alloy it also counts how the atoms share the space.", "Our own script averages the atoms' charges, and gives any maximum of the density on a bond between two like atoms of a non-metal or metalloid to those atoms.", "The values leave out spin–orbit coupling.", "The remaining notes are on the crystal's structure and ground state.", "In our tests on compounds of Rh, Ir, Pd, Pt or Au with oxygen or a halogen, the gap in r²SCAN+rVV10 was typically 30 to 50% narrower than HSE06's, which may itself be too wide.", "With spin–orbit coupling a gap in r²SCAN+rVV10 is usually too narrow, so it needn't be nearer the real one than the gap without."], "values": {"mean_charges_e": {"Cs": 0.84, "Pd": 0.38, "I": -0.39, "Cl": -0.64}, "mean_basin_volumes_Å3": {"Cs": 38.2, "Pd": 25.7, "I": 49.1, "Cl": 32.7}}, "structure": {"cell": {"a": 4.774, "b": 7.829, "c": 7.823}, "sites": [["Cs", "1a", 0, 0, 0], ["Cs", "1b", 0, 0.5, 0.4011], ["Pd", "1c", 0.5, 0, 0.4554], ["I", "2h", 0.5, 0.2357, 0.689], ["Cl", "2h", 0.5, 0.2137, 0.2404]], "relaxed_in": "r²SCAN+rVV10", "starting_structure": "a calculated one from the Open Quantum Materials Database"}, "ground_state": {"method": "r²SCAN+rVV10", "program": "our DFT code", "energy_above_hull_meV_per_atom": 53, "magnetic_order": "none"}, "notes_on_the_results": {"notes": ["The basins leave out 9% of the cell, where the density is under 0.001 electrons per bohr³."]}, "run_times": {"this_property": ["Our DFT code, r²SCAN+rVV10 single point with Bader charges (7 atoms, 128 k-points): 32 s on 4 vCPUs (Intel Xeon)."]}}